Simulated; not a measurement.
{"formula": "K5PuO5", "space_group": "C2/c", "property": "Bader charges", "method": {"name": "r²SCAN+U (U = 1 eV on Pu), with Bader's analysis of the density", "program": "our DFT code", "known_error": "In our tests on over 100 crystals, our DFT code's and VASP's mean charges of an element differed by 0.01 e in the median, and by about 0.3 e at most, in perchlorates, where our DFT code's match a calculation with all the electrons."}, "notes": ["Sites are numbered by element in the order of the structure's list, and are given only where an element's atoms differ by 0.05 e or more.", "A Bader charge is not an oxidation state: in a salt it's usually smaller, and in an alloy it also counts how the atoms share the space.", "Our own script averages the atoms' charges, and gives any maximum of the density on a bond between two like atoms of a non-metal or metalloid to those atoms.", "The values leave out spin–orbit coupling.", "The remaining notes are on the crystal's structure and ground state.", "r²SCAN+U can choose the wrong magnetic order, or give one to a crystal that really has none."], "caution": "The crystal's structure or ground state is in some doubt; see the notes after the results.", "structure": {"cell": {"a": 7.225, "b": 10.925, "c": 11.524, "beta": 106.57}, "sites": [["K", "4e", 0, 0.0823, 0.25], ["K", "8f", 0.133, 0.1257, 0.5559], ["K", "8f", 0.1578, 0.3746, 0.082], ["Pu", "4e", 0, 0.6475, 0.25], ["O", "4e", 0, 0.8394, 0.25], ["O", "8f", 0.1424, 0.3634, 0.6181], ["O", "8f", 0.2347, 0.112, 0.115]], "relaxed_in": "r²SCAN+U (U = 1 eV on Pu)", "starting_structure": "a guess, made by putting other elements into another crystal's structure, and relaxing or resizing it with learned potentials"}, "values": {"mean_charges_e": {"K": 0.81, "Pu": 2.36, "O": -1.28}, "charges_of_unlike_sites_e": {"O1": -1.32, "O2": -1.24, "O3": -1.31}, "mean_basin_volumes_Å3": {"K": 20.5, "Pu": 19.6, "O": 18.2}}, "ground_state": {"method": "r²SCAN+U", "program": "our DFT code", "energy_above_hull_meV_per_atom": 0, "magnetic_order": "ferromagnetic", "kind_of_order_is_decided_in_this_method": false}, "notes_on_the_results": {"notes": ["The basins leave out 2% of the cell, where the density is under 0.001 electrons per bohr³.", "The remaining notes are on the crystal's structure and ground state.", "The ground state's moments on plutonium are the spins alone, without the orbital moments that spin–orbit coupling brings. The real moments on plutonium, and their order, may be quite different, or they may vanish.", "The magnetic order is undecided, since the lowest states are too close to rank with confidence.", "The gap depends on the order: in r²SCAN+U and on the same k-points, another state, with opposed spins and no net moment, has a gap that is 0.06 eV wider.", "An order of the f orbitals shifts atoms by up to 0.01 Å, which is averaged out in the structure that is given."]}, "run_times": {"this_property": ["Our DFT code, r²SCAN+U single point with Bader charges (22 atoms, 96 k-points, spin-polarised): 2.7 min on 16 vCPUs (Intel Xeon)."]}}